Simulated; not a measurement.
{"formula": "ZnPdCl6", "space_group": "P-31c", "property": "relaxed structure and formation energy", "method": {"name": "r²SCAN+rVV10", "program": "dft", "known_error": "On layered crystals in our tests, it missed measured formation enthalpies by 0.08 eV per atom and volumes by 1.9% on average. Its competing phases and elements may have used any of our builds. Put on one zero, their energies agreed within 0.13 meV per atom in nine of ten, but about one magnetic run in fifty ended in another state."}, "notes": ["A learned potential took the relaxation's first steps, and DFT finished it. No distortion of lower symmetry was looked for, except any that an order of spins or orbitals brings, so the crystal may be unstable against one.", "The hull is built from a list of measured and predicted phases of these elements, in the same method. Most of those were relaxed by a learned potential and then loosely by DFT, which in a few left the potential's cell as it was.", "In our tests the cohesive energies of 22 transition metals missed by 0.4 eV per atom on average, and a compound carries its elements' errors in proportion.", "Through its 6 Cl, Zn shares edges with 3 Pd. Through its 6 Cl, Pd shares edges with 3 Zn.", "In our tests on compounds of Rh, Ir, Pd, Pt or Au with oxygen or a halogen, the gap in r²SCAN+rVV10 was typically 30 to 50% narrower than HSE06's, which may itself be too wide."], "structure": {"cell": {"a": 6.059, "c": 11.284}, "sites": [["Zn", "2a", 0, 0, 0.25], ["Pd", "2c", "1/3", "2/3", 0.25], ["Cl", "12i", 0.0256, 0.3479, 0.1305]], "relaxed_in": "r²SCAN+rVV10", "before_relaxation": {"source": "a guess, made by putting other elements into another crystal's structure, and relaxing or resizing it with learned potentials", "space_group": "C2/c", "cell": {"a": 6.094, "b": 10.543, "c": 11.905, "beta": 90.72}, "sites": [["Zn", "4e", 0, 0.0001, 0.25], ["Pd", "4e", 0, 0.6668, 0.25], ["Cl", "8f", 0.1483, 0.174, 0.864], ["Cl", "8f", 0.1677, 0.4863, 0.8634], ["Cl", "8f", 0.1905, 0.1608, 0.3632]]}}, "values": {"formation_energy_eV_per_atom": -0.93, "energy_above_hull_meV_per_atom": 0, "cohesive_energy_eV_per_atom": 2.68, "band_gap_eV": 1.65, "gap_is_direct": false, "least_direct_gap_eV": 1.66, "density_g_per_cm3": 3.56, "volume_Å3_per_atom": 22.42, "magnetic_order": "none", "dimensions_of_bonding": 2, "is_polar": false, "nearest_neighbours_Å": {"Pd–Cl": 2.33, "Zn–Cl": 2.44}, "neighbours": {"Zn": "6 Cl at 2.44 Å [ZnCl₆ octahedron, angles 83 to 92°]", "Pd": "6 Cl at 2.33 Å [PdCl₆ octahedron]", "Cl": "1 Pd at 2.33 Å and 1 Zn at 2.44 Å (Pd–Cl–Zn 94°)"}, "shortest_distances_of_other_pairs_Å": {"Zn–Pd": 3.5}, "lowest_mixture_of_other_formulas": [{"formula": "PdCl3", "space_group": "C2/c", "share_of_atoms": 0.5, "formation_energy_eV_per_atom": -0.661, "structure_is_by_analogy": true}, {"formula": "ZnCl2", "space_group": "P4_2/nmc", "share_of_atoms": 0.375, "formation_energy_eV_per_atom": -1.424, "structure_is_from": "the Materials Project"}, {"formula": "Cl2", "space_group": "Cmce", "share_of_atoms": 0.125, "formation_energy_eV_per_atom": -0.207, "structure_is_from": "the Materials Project"}], "energy_above_that_mixture_meV_per_atom": -39}, "notes_on_the_results": {"notes": ["The crystal's relaxation began in space group C2/c with 16 atoms in the primitive cell, and ended within 0.03 Å of the higher symmetry of space group P-31c.", "The strongest bonds, judged by their lengths, form layers, and the shortest contact between those is Cl–Cl at 3.57 Å.", "The formation energy is relative to hcp Zn, fcc Pd (ferromagnetic in r²SCAN+rVV10, unlike the real metal; the moments lower that metal by about 10 meV per Pd atom) and Cl₂ molecules.", "No other structure of this formula was found to lie lower.", "No moments survive from a start with parallel spins.", "The band gap is indirect, from a point near k = (0.52, −0.26, 0.48) to a point near k = (0.41, −0.18, 0.36). At their nearest, the two edges' k-points lie 0.14 Å⁻¹ apart. The least direct gap lies at a point near k = (0.49, −0.25, 0.45). Here k is in the reciprocal axes of the conventional cell."]}, "run_times": {"relaxation_and_ground_state": ["The learned potential PET-MAD, first guess at the structure, which DFT may not use (16 atoms): 16 s on 4 vCPUs (Intel Xeon).", "r²SCAN+rVV10 single point (16 atoms, 32 k-points, spin-polarised): 10 s on 16 vCPUs (Intel Xeon).", "r²SCAN+rVV10 relaxation, 2 runs (16 atoms): 13 s (108 k-points, 2 steps) and 22 s (32 k-points, 7 steps) on 16 vCPUs (Intel Xeon).", "r²SCAN+rVV10 single point with band energies, 3 runs (16 atoms, 32 k-points): from 15 s (bands at 40 k-points) to 17 s (bands at 55 k-points) on 16 vCPUs (Intel Xeon), summing to 49 s.", "Together these used 26 vCPU-minutes."]}}